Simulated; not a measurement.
{"formula": "Bi16O25", "space_group": "I-42m", "property": "orbital make-up of the electronic states", "method": {"name": "r²SCAN, with Löwdin's projections of the states", "program": "our DFT code", "known_error": "In our tests on 61 crystals, our DFT code and VASP agreed within 0.05 eV on a centre and 1 point on a share nine times in ten, but another choice of orbitals often changes a share by 10 to 60% of itself, and typically moves a centre by 0.1 eV, or by 0.3 for an early metal's d and 0.7 for a metal's p."}, "notes": ["Our DFT code projects the states on free atoms' orbitals, made orthogonal by Löwdin's method, and our own script averages over energy, so counts and shares are approximate.", "A shell's centre is the mean energy of the middle 80% of its filled states, over all its element's atoms, and its marks are the means around their 10% and 90% points. Its count includes its share of the bonds, so a formally empty shell has one too.", "What a shell has below the lowest energy that is counted, as in the 2s bands of N, O and F, is left out, so its count can be short.", "Energies are from the valence-band top, and states are counted down to −12 eV, or −17 for Bi 6s. A shell may have gaps between its marks, so its centre is a mean and needn't be a level. Weight in a distant band can pull a mark far out, and the centre too.", "The shares of the highest filled and the lowest empty state are means over any states that are degenerate with them. Those within 0.3 eV can differ, since a flatter band nearby can outweigh that state.", "The rest of the states lies in shells that aren't named, such as most elements' outer s, or in no orbital, as between the atoms.", "These states are calculated without spin–orbit coupling, which would split Bi 6p.", "The remaining notes are on the crystal's structure and ground state.", "Where the moments lie on non-metals, the gap in r²SCAN can be far narrower than a hybrid functional's.", "r²SCAN can choose the wrong magnetic order, or give one to a crystal that really has none."], "caution": "The crystal's structure or ground state is in some doubt; see the notes after the results.", "structure": {"cell": {"a": 11.036, "c": 11.213}, "sites": [["Bi", "8i", 0.124, 0.124, 0.3741], ["Bi", "8i", 0.1313, 0.1313, 0.8849], ["Bi", "16j", 0.1287, 0.371, 0.6296], ["O", "2a", 0, 0, 0], ["O", "8f", 0.2968, 0, 0], ["O", "8g", 0.3009, 0, 0.5], ["O", "8i", 0.2444, 0.2444, 0.2941], ["O", "8i", 0.2465, 0.2465, 0.5483], ["O", "16j", 0.0017, 0.1992, 0.7547]], "relaxed_in": "r²SCAN", "starting_structure": "a calculated one from the Materials Project"}, "values": {"filled_shells": {"Bi 6s": {"electrons_per_atom": 1.7, "centre_eV": -8.42, "lower_mark_eV": -10.5, "upper_mark_eV": -1.2}, "Bi 6p": {"electrons_per_atom": 1.4, "centre_eV": -3.73, "lower_mark_eV": -5.2, "upper_mark_eV": -1.5}, "O 2p": {"electrons_per_atom": 5.0, "centre_eV": -2.63, "lower_mark_eV": -5.8, "upper_mark_eV": -0.9}}, "shares_within_0.3_eV_of_the_valence_band_top_percent": {"O 2p": 71, "Bi 6s": 20, "Bi 6p": 6, "the rest": 2}, "shares_within_0.3_eV_of_the_conduction_band_bottom_percent": {"O 2p": 72, "Bi 6s": 21, "Bi 6p": 4, "the rest": 3}, "shares_of_the_highest_filled_state_percent": {"O 2p": 69, "Bi 6s": 21, "Bi 6p": 8, "the rest": 2}, "shares_of_the_lowest_empty_state_percent": {"O 2p": 71, "Bi 6s": 21, "Bi 6p": 5, "the rest": 3}, "other_spins_edge_below_the_valence_band_top_eV": 0.12, "other_spins_edge_above_the_conduction_band_bottom_eV": 1.41, "top_and_bottom_have_opposite_spins": false}, "ground_state": {"method": "r²SCAN", "program": "our DFT code", "energy_above_hull_meV_per_atom": 45, "magnetic_order": "ferromagnetic"}, "notes_on_the_results": {"notes": ["The remaining notes are on the crystal's structure and ground state.", "The ground state's band edges weren't searched for again with spin–orbit coupling, so its gap with that may be too wide."]}, "run_times": {"this_property": ["Our DFT code, r²SCAN single point with density of states (41 atoms, 4×4×4 k-mesh, 7×7×7 k-mesh for the density of states, spin-polarised): 4.8 min on 16 vCPUs (AMD EPYC)."]}}